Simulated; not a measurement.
{"formula": "Ga3AlSb4", "space_group": "P-43m", "property": "self-trapping of a carrier as a small polaron", "of": {"carrier": "hole"}, "method": {"name": "r²SCAN+rVV10 supercell at one k-point, searched from several distortions in PBEsol, with the carrier's self-interaction avoided by taking its energy from an orbital of the distorted, neutral cell and its forces from a run with a twentieth of it", "program": "VASP 6.6.1, with our DFT code for the permittivities", "known_error": "In 34 cases in oxides and halides, of which only three were free holes, it agreed with measurement on whether a carrier traps itself."}, "notes": ["A starting distortion around a single atom was calculated for Sb and Ga, and for no other element.", "The values leave out spin–orbit coupling.", "The remaining notes are on the crystal's structure and ground state.", "Without spin–orbit coupling, a narrow gap in r²SCAN+rVV10 of a compound of Sb, Te, Hg or Tl can be too wide as well as too narrow.", "With spin–orbit coupling a gap in r²SCAN+rVV10 is usually too narrow, so it needn't be nearer the real one than the gap without."], "structure": {"cell": {"a": 6.119}, "sites": [["Ga", "3c", 0, 0.5, 0.5], ["Al", "1a", 0, 0, 0], ["Sb", "4e", 0.2507, 0.2507, 0.2507]], "relaxed_in": "r²SCAN+rVV10", "starting_structure": "an ordered model of a disordered alloy, made by putting other elements into a structure from the Materials Project or the Crystallography Open Database and relaxing it with the learned potential PET-OMat"}, "values": {"trapping_energy_eV": 0.0}, "ground_state": {"method": "r²SCAN+rVV10", "program": "our DFT code", "energy_above_hull_meV_per_atom": 2, "magnetic_order": "none"}, "notes_on_the_results": {"notes": ["The supercell has 48 atoms, and its images lie 10.6 Å apart. In that cell, at one mean-value k-point, away from Γ, VASP relaxed two starting distortions with PBEsol, in which none bound the hole, and then the likeliest of them with r²SCAN+rVV10. In r²SCAN+rVV10, at that k-point, the undistorted cell's highest filled orbital is 67% on Sb and 29% on Ga, counting only what lies within spheres about the atoms.", "No self-trapped hole was found. From the likeliest starting structure it spread too far to count as localised in both functionals, even when the forces that it exerts on the atoms were artificially increased. So the trapping energy is given as 0. A large polaron, wider than the cell, isn't ruled out."]}, "run_times": {"this_property": ["Our DFT code, r²SCAN single point, 2 runs (8 atoms): 6 s (54 k-points) and 10 s (256 k-points) on 4 vCPUs (AMD EPYC).", "Our DFT code, r²SCAN single point with band energies, 2 runs (8 atoms, 5×5×5 k-mesh): 9 s (bands at 10 k-points) and 12 s (bands at 36 k-points) on 4 vCPUs (AMD EPYC).", "Our DFT code, r²SCAN DFPT Γ-point phonons, permittivity and Born charges with their ground state (8 atoms, 256 k-points, 256-point k-mesh for the density and further k-points of its own for the field's response): 49 s on 16 vCPUs (AMD EPYC)."]}}